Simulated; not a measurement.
{"material": "amorphous SiO₂/largely crystalline HfO₂ with an oxide layer of 50% Be and 50% Nb, at 10.9×10¹⁴ cations/cm²", "family": "thinner and thicker dipole layers between amorphous silica and largely crystalline hafnia", "design": {"dopant": "Nb", "codopant": "Be", "share": 50, "cations": 12}, "added_cations_1e14_per_cm2": {"Be": 5.44, "Nb": 5.44}, "method": "Learned potentials made this structure. NEP89 quenched the two films, and PET-MAD relaxed them, and then, with every mass set to 25 u, melted the middle of the stack at 5000 K, held it at 3200 K for 4.5 ps, cooled it to 1400 K in 9 ps and then to 100 K, and relaxed it. r²SCAN at 500 eV (PAW, Γ point, dipole correction) then relaxed it for up to 12 steps, towards 0.12 eV/Å. Atoms tagged 0 stayed where the potentials put them, and those tagged 2 moved as one body. The undoped stacks' and crystalline oxides' values were calculated beforehand in the DFT code, with the same PAW files. A threshold shift is the vacuum step of a blank, which is the same stack with a layer of HfO₂, less this stack's. The blank's layer has as many cations as this one. What HSE06 adds to the blank is taken from a blank with eight. No cell was tested for whether bonds still join the silica to the hafnia.", "check_against_measurements": "At this dose the method failed its check. With La, Al and Y, mean shifts from the blank were 0.37 V off, where predicting no shift gives 0.29, though the three came out in the measured order. From the stack with no layer, which wasn't the check's zero, they were 0.20 V off. The measured values were interpolated or scaled from other doses, and the other elements and quantities are unchecked at this one. No measured shift was compared for Be. No measured shift was compared for Nb.", "limits": "There is no silicon channel, gate metal or fixed charge, and the layer was put at the interface by hand. The potentials have no explicit long-range electrostatics. PET-MAD's energies favour large dipoles more than r²SCAN's do, so it probably exaggerates differences between layers. The slab's free faces can set its gap. The melt's height is fixed by an assumed volume for each oxide, which the added thickness mostly repeats.", "note": "This is one small glass. Its step scatters from glass to glass by 0.6 to 1.2 V, depending on the layer, so only the mean of many is a prediction. A state's shares are as the DFT code divides it among the atoms, and another division would give other shares.", "zero_of_the_shifts": "The blank only adds HfO₂ to HfO₂, which should shift nothing, yet its vacuum step lies 0.41 ± 0.05 V from that of the stack with no layer, for an unknown cause. So the zero of these shifts is unsure by about that much, and those from the blank were mostly more negative than the measured ones. This layer's mean shift is negative from the blank and positive from the stack with no layer, so the calculation doesn't show which way it moves a threshold.", "threshold_shift_of_all_cells_V": {"mean": -0.128, "standard_error": 0.07, "cells": 126, "mean_from_the_stack_with_no_layer": 0.292}, "r2SCAN": {"vacuum_step_hafnia_less_silica_eV": -0.788, "slab_gap_eV": 3.015, "highest_filled_state_shares": {"O": 0.93, "Si": 0.0, "Hf": 0.06, "Nb": 0.0, "Be": 0.0}, "lowest_empty_state_shares": {"O": 0.33, "Si": 0.01, "Hf": 0.01, "Nb": 0.65, "Be": 0.01}, "threshold_shift_V": -0.241, "largest_force_left_eV_per_angstrom": 0.103, "dopants": {"Be": {"effective_coordination_number": 3.37, "oxygen_bond_angstrom": 1.6, "share_of_its_oxygens_on_Si": 0.32, "share_of_its_oxygens_on_Hf": 0.53}, "Nb": {"effective_coordination_number": 4.44, "oxygen_bond_angstrom": 1.914, "share_of_its_oxygens_on_Si": 0.26, "share_of_its_oxygens_on_Hf": 0.48}}, "Si_O_Si_bridges": 42, "oxygens_on_one_Si": 12, "O_O_bonds": 0}, "structure_from_the_learned_potentials": {"cell_angstrom": [10.5, 10.5, 30.0], "elements": "O Si O Si O O Si Si O Si O Si O O O O Si O O O O Si Si O O O Si O O O O O Si O O O O Si O O O O Si O O Si Si Si O O O Si O O Si O O O O O O Si Si O O O O O Si Si Si Si O Hf O O Hf O O O Hf Hf O O O Hf O Hf O Hf O O Hf O O O O Hf O O O O O Hf Hf O O Hf Hf O O Hf Hf O Hf O O Hf O O O O O O O O Hf O Hf O Hf O O O O O O Hf O O O Hf Hf Hf Nb O Be O Nb O Nb O O Be O O O Nb O Be O O Nb O O Nb O Be O Be Be O O O O O O", "tags": "001110000111110001010111100110010101011101101011111100110110000000000011112222222112121111212222121111112121222222222121111222211122121211112111111111111111111111111111111111111", "positions_angstrom": [[10.264, 2.8, 5.58], [2.263, 7.018, 7.125], [10.368, 4.444, 16.653], [6.976, 1.528, 12.11], [3.573, 8.232, 11.339], [3.798, 2.827, 8.37], [10.419, 5.594, 7.62], [8.931, 3.667, 6.089], [3.517, 6.931, 6.122], [4.593, 5.816, 14.102], [4.09, 0.956, 10.116], [3.524, 2.483, 9.943], [8.554, 5.324, 13.117], [5.866, 9.532, 10.867], [2.628, 7.058, 8.705], [5.298, 7.05, 7.946], [6.586, 6.3, 8.538], [7.126, 9.438, 14.551], [7.691, 7.498, 8.603], [8.962, 6.52, 10.77], [1.378, 5.684, 6.942], [0.202, 2.668, 14.063], [3.354, 8.406, 12.968], [9.698, 2.372, 10.169], [0.612, 0.199, 11.005], [4.754, 1.205, 6.428], [3.985, 2.627, 6.765], [6.559, 1.485, 10.521], [10.307, 2.335, 18.588], [5.816, 10.239, 8.399], [1.142, 0.468, 6.211], [4.72, 9.264, 13.411], [9.658, 3.0, 8.651], [1.95, 9.0, 13.379], [2.437, 2.69, 6.217], [0.31, 2.173, 12.554], [10.167, 6.987, 8.397], [8.847, 6.757, 12.392], [4.412, 3.569, 10.779], [5.812, 1.019, 13.169], [7.506, 3.908, 5.303], [1.237, 8.052, 10.544], [5.574, 0.321, 9.913], [3.308, 9.922, 7.521], [6.8, 4.096, 14.813], [5.055, 7.336, 6.358], [0.499, 9.418, 10.038], [9.068, 7.488, 9.477], [5.957, 5.705, 10.004], [9.149, 3.076, 14.503], [9.429, 9.0, 9.906], [4.746, 5.158, 11.017], [1.452, 8.335, 6.617], [1.031, 9.946, 8.617], [2.687, 7.305, 10.314], [1.964, 2.454, 10.451], [5.306, 8.948, 6.135], [3.268, 5.842, 10.772], [5.177, 5.366, 12.613], [5.923, 6.235, 5.493], [10.247, 4.506, 8.803], [1.723, 9.815, 7.196], [6.281, 4.722, 6.064], [6.855, 5.044, 7.554], [4.933, 3.802, 6.136], [8.547, 2.899, 7.472], [9.44, 5.187, 6.399], [0.447, 2.175, 8.066], [0.943, 2.064, 6.496], [4.836, 10.209, 7.093], [0.544, 1.818, 10.983], [7.929, 3.951, 13.727], [5.171, 4.02, 16.945], [9.488, 2.466, 16.813], [0.646, 6.45, 24.634], [0.641, 8.892, 24.695], [9.395, 2.504, 24.272], [2.392, 6.499, 22.675], [4.141, 6.449, 24.632], [2.393, 1.252, 22.691], [2.392, 7.745, 24.264], [0.823, 3.965, 19.52], [1.031, 4.052, 14.2], [9.392, 9.224, 22.882], [2.126, 8.024, 18.689], [5.895, 2.504, 24.273], [7.646, 7.826, 20.656], [7.622, 9.224, 19.191], [5.608, 6.33, 15.322], [2.327, 6.91, 20.578], [5.889, 6.503, 22.674], [2.736, 3.112, 19.589], [0.645, 5.086, 23.157], [2.393, 3.97, 22.876], [7.644, 8.892, 24.697], [0.643, 3.648, 24.691], [2.183, 0.283, 18.964], [9.392, 7.748, 24.265], [7.638, 0.042, 21.025], [9.006, 0.504, 16.389], [3.956, 7.982, 20.885], [0.632, 9.758, 17.094], [4.22, 0.624, 20.971], [9.369, 6.619, 20.541], [4.143, 10.338, 23.173], [0.623, 5.348, 21.041], [9.396, 6.5, 22.678], [7.358, 4.161, 19.312], [7.644, 10.34, 23.175], [5.894, 3.974, 22.878], [7.644, 1.206, 24.65], [2.393, 2.502, 24.273], [0.643, 10.338, 23.174], [9.397, 3.97, 22.874], [7.646, 5.086, 23.154], [0.646, 1.205, 24.65], [4.141, 8.89, 24.693], [9.508, 1.274, 20.536], [4.144, 1.204, 24.648], [5.533, 3.11, 19.595], [4.055, 5.42, 20.852], [2.144, 5.54, 18.941], [6.561, 0.524, 18.762], [5.894, 9.228, 22.886], [7.646, 3.649, 24.688], [5.894, 1.256, 22.691], [5.892, 7.746, 24.264], [0.721, 0.076, 21.016], [4.134, 4.54, 18.732], [3.522, 6.984, 13.768], [4.143, 5.086, 23.156], [2.392, 9.225, 22.882], [7.707, 5.259, 21.022], [9.394, 1.251, 22.692], [0.575, 2.613, 20.959], [7.641, 6.452, 24.628], [9.19, 7.368, 15.806], [2.371, 1.391, 20.601], [0.482, 7.912, 20.542], [5.773, 8.248, 18.919], [4.142, 3.647, 24.689], [6.062, 1.403, 20.541], [5.373, 7.804, 16.982], [5.617, 6.955, 20.594], [6.581, 9.313, 12.592], [6.38, 1.083, 16.137], [0.465, 8.664, 13.61], [10.054, 7.584, 12.985], [9.275, 6.119, 17.178], [1.508, 6.478, 16.454], [8.568, 9.277, 15.668], [7.544, 2.977, 12.471], [3.991, 1.873, 15.361], [6.281, 4.849, 16.073], [0.532, 1.678, 15.334], [7.912, 0.164, 12.27], [5.914, 5.584, 19.099], [5.099, 0.474, 15.054], [3.662, 4.64, 14.824], [0.288, 0.102, 15.772], [4.632, 9.421, 16.142], [2.664, 3.741, 16.964], [0.896, 9.477, 18.896], [7.439, 7.679, 12.496], [9.462, 10.18, 19.183], [1.829, 4.82, 15.754], [7.586, 5.433, 17.082], [4.101, 3.388, 15.974], [7.737, 2.744, 17.678], [2.42, 6.771, 17.792], [6.816, 1.47, 17.56], [7.91, 2.564, 20.48], [7.4, 8.772, 17.123], [9.426, 4.996, 19.076], [9.235, 7.459, 18.552], [3.969, 6.514, 17.574], [10.227, 9.605, 14.662]]}, "structure_after_r2SCAN": {"cell_angstrom": [10.5, 10.5, 30.0], "elements": "O Si O Si O O Si Si O Si O Si O O O O Si O O O O Si Si O O O Si O O O O O Si O O O O Si O O O O Si O O Si Si Si O O O Si O O Si O O O O O O Si Si O O O O O Si Si Si Si O Hf O O Hf O O O Hf Hf O O O Hf O Hf O Hf O O Hf O O O O Hf O O O O O Hf Hf O O Hf Hf O O Hf Hf O Hf O O Hf O O O O O O O O Hf O Hf O Hf O O O O O O Hf O O O Hf Hf Hf Nb O Be O Nb O Nb O O Be O O O Nb O Be O O Nb O O Nb O Be O Be Be O O O O O O", "tags": "001110000111110001010111100110010101011101101011111100110110000000000011112222222112121111212222121111112121222222222121111222211122121211112111111111111111111111111111111111111", "positions_angstrom": [[10.264, 2.8, 5.58], [2.263, 7.018, 7.125], [10.572, 4.588, 16.402], [7.133, 1.696, 11.908], [3.668, 8.37, 11.183], [3.798, 2.827, 8.37], [10.419, 5.594, 7.62], [8.931, 3.667, 6.089], [3.517, 6.931, 6.122], [4.757, 6.015, 13.933], [4.164, 0.996, 10.151], [3.561, 2.501, 9.941], [8.781, 5.46, 13.074], [6.027, 9.624, 10.812], [2.628, 7.058, 8.705], [5.298, 7.05, 7.946], [6.586, 6.3, 8.538], [7.26, 9.733, 14.44], [7.691, 7.498, 8.603], [9.019, 6.55, 10.742], [1.378, 5.684, 6.942], [0.351, 2.805, 13.907], [3.519, 8.604, 12.815], [9.7, 2.342, 10.144], [0.643, 0.2, 10.995], [4.754, 1.205, 6.428], [3.985, 2.627, 6.765], [6.653, 1.605, 10.337], [10.386, 2.576, 18.326], [5.816, 10.239, 8.399], [1.142, 0.468, 6.211], [4.878, 9.457, 13.228], [9.658, 3.0, 8.651], [2.123, 9.212, 13.26], [2.437, 2.69, 6.217], [0.401, 2.239, 12.443], [10.167, 6.987, 8.397], [9.033, 6.887, 12.346], [4.408, 3.617, 10.775], [5.957, 1.192, 12.941], [7.506, 3.908, 5.303], [1.278, 8.078, 10.539], [5.647, 0.389, 9.879], [3.308, 9.922, 7.521], [6.917, 4.23, 14.58], [5.055, 7.336, 6.358], [0.512, 9.42, 10.035], [9.073, 7.512, 9.454], [5.984, 5.699, 9.964], [9.293, 3.204, 14.331], [9.443, 9.017, 9.89], [4.776, 5.201, 10.972], [1.452, 8.335, 6.617], [1.031, 9.946, 8.617], [2.734, 7.366, 10.29], [1.99, 2.448, 10.375], [5.306, 8.948, 6.135], [3.311, 5.921, 10.793], [5.33, 5.495, 12.487], [5.923, 6.235, 5.493], [10.247, 4.506, 8.803], [1.723, 9.815, 7.196], [6.281, 4.722, 6.064], [6.855, 5.044, 7.554], [4.933, 3.802, 6.136], [8.547, 2.899, 7.472], [9.44, 5.187, 6.399], [0.447, 2.175, 8.066], [0.943, 2.064, 6.496], [4.836, 10.209, 7.093], [0.582, 1.813, 10.906], [8.082, 4.081, 13.547], [5.309, 4.25, 16.652], [9.573, 2.662, 16.555], [0.71, 6.848, 24.23], [0.705, 9.29, 24.291], [9.46, 2.902, 23.868], [2.456, 6.897, 22.271], [4.206, 6.847, 24.228], [2.457, 1.65, 22.287], [2.456, 8.143, 23.86], [0.886, 4.294, 19.18], [1.193, 4.182, 13.979], [9.456, 9.622, 22.478], [2.189, 8.345, 18.32], [5.959, 2.902, 23.869], [7.78, 8.206, 20.138], [7.535, 9.732, 18.855], [5.807, 6.519, 15.098], [2.429, 7.268, 20.193], [5.954, 6.901, 22.27], [2.808, 3.431, 19.215], [0.709, 5.484, 22.753], [2.457, 4.368, 22.472], [7.708, 9.29, 24.293], [0.708, 4.046, 24.287], [2.178, 0.553, 18.554], [9.457, 8.146, 23.861], [7.652, 0.473, 20.642], [8.917, 0.779, 16.185], [4.049, 8.316, 20.54], [0.544, 9.933, 16.746], [4.282, 1.029, 20.568], [9.477, 6.98, 20.131], [4.207, 10.736, 22.769], [0.711, 5.736, 20.654], [9.46, 6.898, 22.274], [7.437, 4.603, 18.845], [7.708, 10.738, 22.771], [5.959, 4.372, 22.474], [7.709, 1.604, 24.246], [2.458, 2.9, 23.869], [0.707, 10.736, 22.77], [9.461, 4.368, 22.47], [7.711, 5.484, 22.75], [0.711, 1.603, 24.246], [4.205, 9.288, 24.289], [9.556, 1.659, 20.15], [4.209, 1.602, 24.244], [5.611, 3.609, 19.278], [4.16, 5.786, 20.415], [2.198, 5.862, 18.579], [6.494, 0.985, 18.399], [5.958, 9.626, 22.482], [7.711, 4.047, 24.284], [5.958, 1.654, 22.287], [5.957, 8.144, 23.86], [0.759, 0.43, 20.608], [4.184, 4.884, 18.362], [3.684, 7.184, 13.608], [4.207, 5.484, 22.752], [2.456, 9.623, 22.478], [7.695, 5.703, 20.588], [9.458, 1.649, 22.288], [0.658, 2.977, 20.631], [7.706, 6.85, 24.224], [9.288, 7.579, 15.433], [2.426, 1.707, 20.173], [0.584, 8.316, 20.233], [5.722, 8.714, 18.619], [4.207, 4.045, 24.285], [6.11, 1.895, 20.183], [5.475, 8.014, 16.758], [5.728, 7.308, 20.195], [6.798, 9.486, 12.521], [6.431, 1.429, 15.806], [0.623, 8.849, 13.41], [10.312, 7.678, 12.83], [9.572, 6.365, 16.787], [1.402, 6.714, 16.158], [8.754, 9.539, 15.519], [7.72, 3.146, 12.254], [4.03, 2.1, 15.076], [6.486, 5.058, 15.822], [0.694, 1.812, 15.158], [8.084, 0.352, 12.094], [5.978, 6.086, 18.55], [5.164, 0.705, 14.8], [3.794, 4.844, 14.579], [0.594, 0.235, 15.413], [4.778, 9.642, 15.896], [2.796, 4.009, 16.676], [0.889, 9.736, 18.605], [7.667, 7.846, 12.495], [9.459, 10.475, 18.844], [1.961, 5.076, 15.47], [7.831, 5.628, 16.784], [4.224, 3.614, 15.684], [7.83, 3.066, 17.338], [2.409, 7.074, 17.435], [6.817, 1.899, 17.197], [7.986, 2.974, 20.049], [7.575, 8.896, 16.937], [9.508, 5.268, 18.767], [9.77, 7.653, 18.122], [3.928, 6.791, 17.105], [10.323, 9.861, 14.343]]}, "run_times": ["melt and quench of 2 cells with the learned potential PET-MAD, 64 runs (177 atoms): 2,100 to 5,420 s each on 4 vCPUs (AMD EPYC, Intel Xeon).", "r²SCAN relaxation, 127 runs (177 atoms): 115 to 738 s each on 16 vCPUs (AMD EPYC, Intel Xeon).", "HSE06 single point, 4 runs (177 atoms): 435 to 541 s each on 16 vCPUs (AMD EPYC)."]}